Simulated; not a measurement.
{"defect": "a vacancy of O", "place": "7.5 Å from the electrode's outer plane at interface 1, in the amorphous HfO₂", "stack": "amorphous HfO₂ between Pt(111) electrodes", "series": ["A vacancy of O, in a stack of amorphous HfO₂ between Pt(111) electrodes, by its depth"], "model": "The clean cell has 213 atoms and an area of 101 Å², with sides of 10.0 and 10.0 Å. It repeats the electrode and the oxide with no vacuum, so it's a shorted capacitor with two interfaces, whose outer planes of metal are 19.1 Å apart. The electrode is 5 atomic planes of fcc Pt(111). It has r²SCAN's lattice. The oxide has its exact formula, with no further oxygen for the electrode. So thin a glass lies partly in layers along the electrodes. The learned potential PET-MAD melted the oxide and cooled it over 19 ps to its bulk's density, with springs that kept the electrode whole and the layers from mixing. r²SCAN took the lowest of 3 such stacks, tried 28 local disturbances on it (none of the last round lowered it by over 0.06 eV), and relaxed its atoms and period. It is one model, and a real interface has many structures. A barrier comes from a straight line through the oxide's inner potentials, extended towards the metal, though in a glass they can bend. ", "method": "Plane-wave PAW DFT, with waves that fade out about a cutoff of 510 eV and end at 561, a shifted 2×2×1 k-mesh and 0.2 eV of Gaussian smearing, extrapolated to none. The meta-GGA r²SCAN and the screened hybrid HSE06 each relaxed all the atoms, and the meta-GGA LAK is a single point on r²SCAN's structures. Each functional's last run had a search for lower electronic states, and a free spin unless a note says otherwise. A hybrid gives the oxide the widest gap of these, and is the least suited to the metal. The learned potential PET-MAD relaxed 11 starts at this site. r²SCAN relaxed 1 of the resulting forms and the unrelaxed site, and then the lowest with its ions moved as for a higher and a lower charge. HSE06 began from r²SCAN's lowest, from any near rival of another charge, from the unrelaxed site, and with those moves if a level lay near the Fermi level. Before r²SCAN's lowest form was chosen, another learned potential relaxed 64 distortions of the best so far, which gave no new form to try. The lattice is the clean stack's. Every formation energy includes r²SCAN's step to a 4×4×1 mesh, which is −0.01 eV. The oxide's band edges are its bulk's in the same functional, lined up by the potential at its inner atoms. A glass's lie in the tails of its bands. The cell is neutral, so any charge on the defect comes from the electrodes, whose Fermi level sets it. Every value is for this cell's 9.9 × 10¹³ defects per cm², with no correction to a lone defect. Inside the oxide that density favours smaller charges, lowers a positive defect's levels and raises a negative one's. No value has vibrations or temperature.", "known_errors": "Against 10 measured barriers for electrons, in stacks with stoichiometric interfaces, HSE06 was 1.34 eV off on average (42% of their size), mostly too low. That failed our check, as it did no better between like cases than predicting no change. Against 8 measured barriers for electrons, in stacks with oxidised interfaces, HSE06 was 0.80 eV off on average (25% of their size), mostly too low. That failed our check, as it did no better between like cases than predicting no change. A defect's shift of the barrier had the measured sign in 9 of 9 cases in HSE06, as a median over sites, though 7 of those medians were under 0.1 eV. No formation energy or size of a shift was checked. Where this model's barriers differ from a real gate's, a defect inside the oxide can take another charge there, and its energy differs by about its charge times that. In r²SCAN, doubling the cell's area (at one k-point) lowered the formation energies of charged defects inside the oxide by 0.07 to 0.21 eV in HfO₂ (four cases, averaging 3.5% of their mean size) and by 0.4 to 0.5 eV in SiO₂ (three, 23%). It moved two in amorphous Al₂O₃ by −0.1 and +0.7 eV, the second of which had rebuilt the small cell's glass, and two at an interface by up to 0.06 eV. A harder search, from other random starts, agreed within 0.02 eV in 22 of 23 sampled cases, and lowered one O vacancy in a glass by 1.4 eV (23%). Both used only PET-MAD. Further starts from another learned potential lowered 5 of 50 cases by over 0.1 eV, by a median of 0.4 eV (19%) and up to 4.8, and the method says whether this case had those. No search annealed, so a lower form can still be missed, above all in a glass.", "notes": ["In every relaxation with HSE06 and r²SCAN the vacancy hopped or its surroundings rebonded, so those values are of what it became. The place, bonds and peaks given are the first site's, and it may now lie several Å from there.", "In r²SCAN O90 has left its site, 8.3 Å from the electrode's outer plane at interface 1, in the amorphous HfO₂, for a place 1.9 Å away and 7.6 Å from the electrode's outer plane at interface 1, in the amorphous HfO₂. So the values are of the defect together with that rearrangement.", "In HSE06 and r²SCAN the bonding also changed over 5 Å from the defect (Hf151–O157, O162–Hf198, Pt9–O162 and Hf141–O157), which is particular to this model, and the bands' shifts include that dipole. Atoms there moved by up to 0.7 Å, so in another cell the energy could differ by half an eV or more.", "By a continuum model that is good to about a factor of two, with a charge of +2 its periodic copies raise the formation energy by roughly 0.2 eV, against a lone defect's between the same electrodes.", "With a free spin HSE06 makes a false magnet of this electrode (0.46 μB on its average atom), so its values here have no spin.", "With a free spin LAK makes a false magnet of this electrode (0.43 μB on its average atom), so its values here have no spin."], "conventions": "A formation energy exchanges atoms with O₂ molecules. Edges and peaks count from the Fermi level, and the near atoms' places from the defect, with z rising through the oxide from interface 1 to 2. The barrier runs from the Fermi level to the oxide's conduction edge, and HSE06's is for its own relaxed stack. The bands' shift fades towards a far electrode because the two are shorted. A peak is one in the density of Kohn–Sham states on the oxide's atoms near the defect, between −5 and +2.8 eV, and isn't a charge transition level. An orbital of both spins that lay wholly on those atoms would count as two states. The defect's charge state counts from the clean site, and is inferred from the count of electrons, the spin and the electrode's gain of Bader electrons, where those agree. Other charge states are given if they were found within 0.7 eV in r²SCAN, or 0.35 in HSE06. The electrode's gain is a tenth to four fifths of the charge, since the oxide's polarisation offsets part of it, and its outer layer can take part. The energy of moving this site's O atom elsewhere is the vacancy's formation energy plus that of the O in its new place, in a separate cell with r²SCAN's structure, so the two don't interact. A negative scavenging energy means that the electrode's interior would take it.", "the_site_in_the_clean_stack_in_r²SCAN": [{"atom": "O112", "bonds_angstrom": ["Hf 2.04", "Hf 2.13", "Hf 2.17", "Hf 2.35"], "bader_charge": -1.38}], "formation_energy_eV": {"HSE06": 2.33, "LAK": 2.86, "r²SCAN": 2.82}, "inferred_charge_state": {"HSE06": "+2", "LAK": "+2", "r²SCAN": "+2"}, "scavenging_energies_eV": {"between the electrode's inner atoms": {"HSE06": 3.28, "LAK": 3.82, "r²SCAN": 3.84}}, "electron_barrier_of_the_clean_interface_eV": {"HSE06": 3.11, "LAK": 2.77, "r²SCAN": 2.7}, "agreement_of_the_functionals": {"formation_energy": "the same sign in all, with a spread of 0.53 eV, or 20% of its mean size"}, "relaxed_structure": {"HSE06": {"bonds_angstrom": {"Hf164": {"O173": 2.03, "O93": 2.05, "O153": 2.09, "O136": 2.1, "O90": 2.15, "O83": 2.26, "O103": 2.46}, "Hf195": {"O90": 2.06, "O158": 2.06, "O110": 2.11, "O144": 2.11, "O166": 2.13, "O192": 2.16}, "Hf120": {"O103": 1.98, "O199": 2.04, "O150": 2.07, "O110": 2.13, "O84": 2.18, "O156": 2.28, "O90": 2.56}, "Hf104": {"O121": 2.08, "O84": 2.08, "O176": 2.11, "O83": 2.13, "O89": 2.17, "O90": 2.18, "O199": 2.28}}, "distances_across_the_vacancy_angstrom": {"Hf120–Hf104": {"now": 3.19, "clean": 3.18}, "Hf164–Hf104": {"now": 3.27, "clean": 3.37}, "Hf195–Hf104": {"now": 3.89, "clean": 3.44}, "Hf195–Hf120": {"now": 3.51, "clean": 3.5}, "Hf164–Hf195": {"now": 3.76, "clean": 3.64}, "Hf164–Hf120": {"now": 3.62, "clean": 3.75}}, "new_bonds_between_host_atoms_angstrom": {"O90–Hf120": 2.56, "O90–Hf164": 2.15, "Hf97–O187": 2.83, "O103–Hf164": 2.46, "Hf151–O157": 2.82, "Hf152–O176": 2.4, "O162–Hf198": 2.44}, "broken_bonds_angstrom": {"Pt9–O162": 3.07, "O90–Hf132": 4.47, "O90–Hf183": 3.83, "O103–Hf185": 3.48, "Hf141–O157": 3.46, "O173–Hf179": 2.89}, "largest_move_of_a_host_atom_angstrom": {"within 5 Å": 2.01, "beyond": 0.7}, "near_atoms_angstrom": {"O90": [0.02, -0.59, 0.05], "Hf164": [-0.07, 0.84, 1.66], "O103": [-0.31, 2.05, -0.47], "Hf120": [0.53, 0.97, -1.9], "Hf104": [2.17, -0.93, 0.06], "Hf195": [-1.57, -1.6, -0.77], "O84": [2.3, 1.04, -0.63], "O110": [-1.07, -0.35, -2.39], "O199": [1.43, -0.84, -2.1], "O83": [1.64, -0.57, 2.09], "O153": [-0.77, -0.87, 2.64], "O173": [1.37, 2.27, 1.54], "O93": [-1.6, 2.19, 1.71], "O166": [-2.79, -1.43, 0.97], "O158": [-3.24, -0.56, -1.38], "O144": [-0.59, -2.87, -2.15], "O121": [2.33, -2.99, -0.09], "O176": [3.76, -0.07, 1.16], "O136": [0.08, 1.5, 3.65], "O150": [0.37, 1.23, -3.95], "O156": [2.13, 2.41, -2.64], "O89": [3.89, -0.94, -1.28], "O192": [-2.26, -3.58, -0.26]}}, "r²SCAN": {"bonds_angstrom": {"Hf164": {"O93": 2.06, "O173": 2.09, "O153": 2.1, "O90": 2.16, "O136": 2.16, "O83": 2.16, "O103": 2.31}, "Hf195": {"O90": 2.04, "O158": 2.06, "O110": 2.1, "O192": 2.13, "O144": 2.14, "O166": 2.14, "O128": 2.79}, "Hf120": {"O103": 1.98, "O199": 2.02, "O150": 2.06, "O110": 2.12, "O84": 2.23, "O156": 2.27, "O90": 2.59}, "Hf104": {"O176": 2.03, "O121": 2.06, "O84": 2.09, "O83": 2.17, "O90": 2.18, "O89": 2.19, "O199": 2.29}}, "distances_across_the_vacancy_angstrom": {"Hf120–Hf104": {"now": 3.2, "clean": 3.18}, "Hf164–Hf104": {"now": 3.26, "clean": 3.38}, "Hf195–Hf104": {"now": 3.91, "clean": 3.45}, "Hf195–Hf120": {"now": 3.51, "clean": 3.49}, "Hf164–Hf195": {"now": 3.74, "clean": 3.64}, "Hf164–Hf120": {"now": 3.53, "clean": 3.74}}, "new_bonds_between_host_atoms_angstrom": {"O90–Hf120": 2.59, "O90–Hf164": 2.16, "O103–Hf164": 2.31, "O128–Hf195": 2.79, "O162–Hf198": 2.54}, "broken_bonds_angstrom": {"Pt9–O162": 3.0, "O90–Hf132": 4.31, "O90–Hf183": 3.73, "O103–Hf185": 3.62, "Hf141–O157": 3.35}, "largest_move_of_a_host_atom_angstrom": {"within 5 Å": 1.91, "beyond": 0.62}}}, "electrons": {"HSE06": {"oxide_edges_nearest_the_defect_in_the_clean_stack_eV": {"valence": -2.38, "conduction": 3.18}, "those_edges_as_the_layer_of_defects_shifts_them_eV": {"valence": -2.91, "conduction": 2.64}, "peaks_that_it_adds_in_that_gap": "none found", "bader_electrons_gained_by_the_electrode": 0.86, "bader_charges": {"Hf164": 2.74, "Hf195": 2.72, "Hf120": 2.7, "Hf104": 2.74}, "their_changes_from_the_clean_stack": {"Hf164": 0.02, "Hf195": -0.06, "Hf120": -0.02, "Hf104": -0.01}, "shift_of_the_oxide's_bands_eV_by_distance_from_that_interface": {"4 Å": -0.36, "7 Å": -0.53, "10 Å": -0.34, "13 Å": -0.22, "15 Å": -0.08}}, "LAK": {"oxide_edges_nearest_the_defect_in_the_clean_stack_eV": {"valence": -1.75, "conduction": 2.83}, "those_edges_as_the_layer_of_defects_shifts_them_eV": {"valence": -2.24, "conduction": 2.34}, "peaks_that_it_adds_in_that_gap": "none found", "bader_electrons_gained_by_the_electrode": 0.87, "bader_charges": {"Hf164": 2.75, "Hf195": 2.73, "Hf120": 2.7, "Hf104": 2.74}, "their_changes_from_the_clean_stack": {"Hf164": 0.01, "Hf195": -0.05, "Hf120": -0.03, "Hf104": -0.01}, "shift_of_the_oxide's_bands_eV_by_distance_from_that_interface": {"4 Å": -0.34, "7 Å": -0.5, "10 Å": -0.32, "13 Å": -0.22, "15 Å": -0.08}}, "r²SCAN": {"oxide_edges_nearest_the_defect_in_the_clean_stack_eV": {"valence": -1.68, "conduction": 2.76}, "those_edges_as_the_layer_of_defects_shifts_them_eV": {"valence": -2.15, "conduction": 2.29}, "peaks_that_it_adds_in_that_gap": "none found", "bader_electrons_gained_by_the_electrode": 0.82, "bader_charges": {"Hf164": 2.69, "Hf195": 2.68, "Hf120": 2.65, "Hf104": 2.69}, "their_changes_from_the_clean_stack": {"Hf164": 0.02, "Hf195": -0.05, "Hf120": -0.03, "Hf104": -0.01}, "spin_on_the_near_atoms_muB": 0.0, "shift_of_the_oxide's_bands_eV_by_distance_from_that_interface": {"4 Å": -0.33, "7 Å": -0.47, "10 Å": -0.31, "13 Å": -0.2, "15 Å": -0.07}}}, "run_times": ["search of the defect's forms with the learned potential PET-MAD, 3 runs (212 to 214 atoms): 361 to 526 s each on 16 vCPUs (AMD EPYC).", "relaxation with r²SCAN, 15 runs (213 to 214 atoms): 173 to 722 s each on 16 vCPUs (AMD EPYC, Intel Xeon).", "single point with r²SCAN, 8 runs (212 to 214 atoms): 204 to 832 s each on 32 vCPUs (AMD EPYC, Intel Xeon).", "relaxation with r²SCAN, 3 runs (212 atoms): 499 to 1,205 s each on 32 vCPUs (AMD EPYC, Intel Xeon).", "relaxations with a learned potential, and not DFT, 3 runs (212 to 214 atoms): 4 to 12 s each on one shared H100.", "single point with HSE06, 6 runs (212 to 214 atoms): 67 to 437 s each on one H200.", "relaxation with HSE06, 4 runs (212 to 213 atoms): 35 to 81 s each on one H200.", "single point with LAK (213 atoms): 2,250 s on 32 vCPUs (AMD EPYC).", "single point with LAK, 4 runs (212 to 214 atoms): 484 to 1,148 s each on 16 vCPUs (AMD EPYC, Intel Xeon).", "survey of an interstitial's places with the learned potential PET-MAD, 2 runs (214 atoms): 116 to 196 s each on 16 vCPUs (AMD EPYC).", "single point with PBEsol, 3 runs (213 to 214 atoms): 351 to 529 s each on 32 vCPUs (AMD EPYC)."]}